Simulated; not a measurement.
{"formula": "Rb2MgBr4", "space_group": "P2_1/m", "property": "effective masses", "method": {"name": "r²SCAN+rVV10 without spin–orbit coupling or phonons, as the bare bands' conductivity masses, averaged over each edge's carriers at 300 K", "program": "The DFT code and BoltzTraP2 26.3.1", "known_error": "In our tests against HSE06 with spin–orbit coupling, r²SCAN's mean masses were 8% off for the electrons of 12 semiconductors and 13% off for the holes of nine, which were mostly too light."}, "notes": ["A carrier's mass is the harmonic mean over directions.", "The distance to the next band is the least at one k-point, among the states within 0.1 eV of the edge.", "Values are capped at 50 mₑ. A heavier mass is only rough, and the interpolation's noise can make it far too light.", "The remaining notes are on the crystal's structure and ground state.", "The gap of a halide in r²SCAN+rVV10 is typically 25 to 35% too narrow, by our tests."], "caution": "The crystal's structure or ground state is in some doubt; see the notes after the results.", "values": {"electron_mass_mₑ": 0.37, "electron_masses_by_direction_mₑ": {"along [10−1]": 0.36, "across that direction": 0.38}, "electron_density_of_states_mass_mₑ": 0.37, "effective_density_of_conduction_states_at_300_K_per_cm3": 5.6e+18, "conduction_bottom_at": "Γ", "distance_to_the_next_conduction_band_eV": 1.74, "hole_mass_mₑ": 1.4, "hole_masses_by_direction_mₑ": {"along b": 0.48, "at 11° from the normal to the bc plane": "over 50", "at 11° from c": "over 50"}, "hole_density_of_states_mass_mₑ": 7.0, "effective_density_of_valence_states_at_300_K_per_cm3": 4.6e+20, "valence_top_at": "Γ", "distance_to_the_next_valence_band_eV": 0.02}, "structure": {"cell": {"a": 7.266, "b": 7.51, "c": 9.684, "beta": 110.04}, "sites": [["Rb", "2e", 0.1932, 0.25, 0.0374], ["Rb", "2e", 0.2989, 0.25, 0.5837], ["Mg", "2e", 0.7919, 0.25, 0.2155], ["Br", "2e", 0.5716, 0.25, 0.3604], ["Br", "2e", 0.6221, 0.25, 0.9433], ["Br", "4f", -0.019, 0.0068, 0.722]], "relaxed_in": "r²SCAN+rVV10", "starting_structure": "a calculated one from the Alexandria database"}, "ground_state": {"method": "r²SCAN+rVV10", "program": "dft", "energy_above_hull_meV_per_atom": 23, "magnetic_order": "none"}, "notes_on_the_results": {"notes": ["Holes, whose edge lies at Γ: 0.48 mₑ along b, 370 at 11° from the normal to the bc plane and 810 at 11° from c, with a harmonic mean of 1.43. Their density-of-states mass, with all bands and valleys, is 6.97 mₑ. At the edge's own wavevector, the next band lies 0.05 eV lower. Among the states within 0.1 eV of the edge, that vertical distance falls to about 0.02 eV.", "The remaining notes are on the crystal's structure and ground state.", "Another structure of this formula, one built by analogy with a form of Rb₂MgCl₄, in space group I4/mmm, lies 14 meV per atom below the crystal."]}, "run_times": {"this_property": ["r²SCAN+rVV10 single point with band energies, 5 runs (14 atoms, 24 k-points): from 10 s (bands at 39 k-points) to 58 s (bands at 320 k-points) on 16 vCPUs (Intel Xeon), summing to 2.1 min.", "r²SCAN+rVV10 single point with band energies, 2 runs (14 atoms, 24 k-points): 10 s (bands at 1 k-point) and 18 s (bands at 12 k-points) on 4 vCPUs (Intel Xeon).", "BoltzTraP2, band interpolation and Boltzmann transport (14 atoms, 8 bands, 485 irreducible k-points): 22 s on 4 vCPUs (AMD EPYC).", "Together these used 38 vCPU-minutes."]}}